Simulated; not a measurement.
{"formula": "AuPuF6", "space_group": "P-1", "property": "band gap", "method": {"name": "HSE06, without phonons or spin–orbit coupling", "program": "dft", "known_error": "We have no test on such magnets, and in our tests on four magnetic dioxides of actinides HSE06 missed the measured gap by 0.3 eV on average."}, "notes": ["Whether the gap is direct is judged in the zone of the magnetic cell, which is twice as large as the crystal's primitive cell and folds its bands.", "Spin–orbit coupling, which is left out, splits a partly filled f shell, and may change this gap markedly.", "The remaining notes are on the crystal's structure and ground state.", "A partly filled 5f shell has several states in r²SCAN, and a calculation can end in one that is up to 0.1 eV per atom above the lowest, with another gap and another ranking of the magnetic orders. An order of the 5f electrons can distort a crystal far more here than it really does: in our tests it strained a cubic one by 3.5%.", "r²SCAN puts the filled 5f levels of plutonium too high and the empty ones too low, so the real gap may be much wider than r²SCAN's, as it was by 1.5 to 2 eV in our tests of three dioxides.", "r²SCAN can choose the wrong magnetic order, or give one to a crystal that really has none."], "caution": "The crystal's structure or ground state is in some doubt; see the notes after the results.", "values": {"band_gap_eV": 2.37, "gap_type": "indirect", "least_direct_gap_eV": 2.46, "band_gap_with_spin_orbit_eV": null}, "structure": {"cell": {"a": 3.948, "b": 4.934, "c": 6.037, "alpha": 83.01, "beta": 80.84, "gamma": 67.18}, "sites": [["Au", "1a", 0, 0, 0], ["Pu", "1h", 0.5, 0.5, 0.5], ["F", "2i", 0.0755, 0.4348, 0.3104], ["F", "2i", 0.2463, 0.9359, 0.658], ["F", "2i", 0.4662, 0.7406, 0.1551]], "relaxed_in": "r²SCAN", "starting_structure": "a calculated one from the Open Quantum Materials Database"}, "ground_state": {"method": "r²SCAN", "program": "dft", "energy_above_hull_meV_per_atom": 56, "band_gap_eV": 0.88, "band_gap_with_spin_orbit_eV": 0.9, "magnetic_order": "antiferromagnetic", "kind_of_order_is_decided_in_this_method": false}, "notes_on_the_results": {"notes": ["HSE06 with spin–orbit coupling isn't set up here for magnets. The change that the coupling makes in r²SCAN would leave a gap of 2.40 eV, but what it does to this partly filled shell there needn't hold in HSE06.", "The remaining notes are on the crystal's structure and ground state.", "The crystal's relaxation began in space group R-3 with 8 atoms in the primitive cell, and didn't keep that symmetry.", "The ground state's moments on plutonium are the spins alone, without the orbital moments that spin–orbit coupling brings. The real moments on plutonium, and their order, may be quite different, or they may vanish.", "The magnetic order is undecided, since the orders that were compared may have ended in different structures or states."]}, "run_times": {"this_property": ["HSE06 single point with band energies, 2 runs (16 atoms, 48 k-points, bands at 4 k-points, spin-polarised): 6.3 to 10 min each on 16 vCPUs (Intel Xeon).", "PBEsol+U single point (16 atoms, 12 k-points, spin-polarised): 26 s on 4 vCPUs (Intel Xeon).", "PBEsol+U single point (16 atoms, 12 k-points, spin-polarised): 8 s on 16 vCPUs (Intel Xeon).", "PBEsol+U search for the lowest filling of the orbitals (16 atoms, 12 k-points, spin-polarised, light settings): 53 s on 4 vCPUs (Intel Xeon).", "Together these used 4.6 vCPU-hours."]}}